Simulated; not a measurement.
{"formula": "GdCo12B6", "space_group": "R-3m", "property": "magnetic ground state among collinear orders", "method": {"name": "r²SCAN", "program": "dft", "known_error": "On metals of V to Ni other than oxides and halides in our tests, it told rightly whether a magnet has a net moment or is an antiferromagnet in 82 of 96, made strong magnets' net moments 14% too large on average, and gave moments to 13 of 22 that have no magnetic order. Its competing phases and elements may have used any of our builds. Put on one zero, their energies agreed within 0.13 meV per atom in nine of ten, but about one magnetic run in fifty ended in another state."}, "notes": ["The moments are spins alone, and a site's is that within a sphere whose radius is about 0.4 of its atom's shortest bond.", "A label such as Co1 counts that element's sites, in the structure's order.", "Moments that are too large can reverse the polarisation's sign, as they do in iron.", "r²SCAN puts the magnetic metals Cr, Fe and Co too low in energy beside many of their compounds, so one that has been made can seem unstable, most of all where that element is among its competing phases.", "In our tests r²SCAN made most magnetic metals' net moments too large, a few by over half. A weak moment can be several times too large, and even a large one may not be real."], "caution": "Some of these results are doubtful; see the notes after them.", "values": {"magnetic_order": "ferrimagnetic", "kind_of_order_is_decided_in_this_method": true, "net_moment_μB_per_formula_unit": 2.54, "magnetisation_T": 0.16, "site_moments_μB": {"Gd": -7.14, "Co1": 0.47, "Co2": 1.36, "B": -0.06}, "spin_polarisation_at_fermi_level_percent": -30, "list_of_orders": [{"order": "the ground state's order (spins opposed in none of the Co2–Co2 pairs at 2.44 Å, none of the Co1–Co2 pairs at 2.46 Å and all of the Co2–Gd pairs at 3.09 Å)", "energy_meV_per_magnetic_atom": -9.9}, {"order": "parallel spins", "energy_meV_per_magnetic_atom": 0}, {"order": "spins opposed in none of the Co2–Co2 pairs at 2.44 Å, all of the Co1–Co2 pairs at 2.46 Å and half of the Co2–Gd pairs at 3.09 Å", "energy_meV_per_magnetic_atom": 51}, {"order": "spins opposed in all of the Co2–Co2 pairs at 2.44 Å and all of the Co2–Gd pairs at 3.09 Å (1.4 μB on only half of the Co)", "energy_meV_per_magnetic_atom": 60}]}, "measured": ["The measured magnetic order is ferrimagnetic, at 5 K, from the spontaneous magnetisation (Arnold et al., Solid State Communications, 2012).", "A real order can be non-collinear, or repeat over a longer distance than any of the few arrangements that are calculated.", "Measured: ordered moment 6.9 μB (for Gd, 4 K, neutron diffraction).", "Measured: saturation moment per atom 0.0789 μB (SrNi12B6 type, 77 K).", "Measured: saturation moment per atom 0.0716 μB (4 K, at 2 T).", "Measured: saturation moment per atom 0.0884 μB (17 K, at 10 T).", "Measured: saturation moment per atom 0.111 μB (SrNi12B6 type, 4.2 K)."], "structure": {"cell": {"a": 9.357, "c": 7.363}, "sites": [["Gd", "3a", 0, 0, 0], ["Co", "18g", 0.367, 0, 0.5], ["Co", "18h", 0.0908, 0.9092, 0.3676], ["B", "18h", 0.1488, 0.8512, 0.6208]], "relaxed_in": "r²SCAN", "starting_structure": "a calculated one from the Materials Project"}, "ground_state": {"method": "r²SCAN", "program": "dft", "energy_above_hull_meV_per_atom": 13}, "notes_on_the_results": {"notes": ["By their coarse meshes of k-points, the list's energies can be several meV off.", "The polarisation is averaged over about 0.1 eV, and is negative since it favours the minority spin.", "Spins are parallel out to 2.55 Å, and opposed in all of the Co2–Gd pairs at 3.08 Å and in none of the Co2–Co2 pairs at 3.53 Å. That leaves out the Co atoms with smaller moments.", "This is the lowest state found from 56 collinear starts. The list's distances and energies, per magnetic atom, are from rougher runs with fewer k-points, on the structure relaxed from parallel spins. With the two compared states relaxed and with the full k-points, this state lies 9.8 meV per magnetic atom below parallel spins. The list leaves out further states, from +71 up. The atoms that count as magnetic here are all of the Gd and half of the Co."]}}